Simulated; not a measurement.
{"property": "capture of carriers at a defect's level", "host": "silicon", "formula": "Si", "space_group": "Fd-3m", "defect": "Zn on a site of Si next to an interstitial Cu", "symbol": "Zn_Si–Cu_i", "level": "(0/-1)", "series": ["Capture at the levels of Zn_Si–Cu_i in silicon", "Capture at the (0/-1) level of Zn_Si in silicon, alone and with a neighbouring defect", "Capture at the (0/-1) level of Cu_i in silicon, alone and with a neighbouring defect"], "method": "Every value is calculated by DFT, and not measured, in our plane-wave PAW DFT code. Each is under its method's name: the screened hybrid HSE06; DD-r²SCAN, which is r²SCAN with a share of 1/ε∞ = 0.089 of unscreened exact exchange; the middle-range hybrid HISS; or plain r²SCAN, whose gap is too narrow. The cell has 216 sites, on r²SCAN's lattice, with a shifted 2×2×2 k-mesh and smooth cutoffs centred on 360 eV (HSE06 and HISS) and 450 eV (DD-r²SCAN and r²SCAN). Each charge's start came from a search of many sites, shapes and spins in r²SCAN and HSE06, on an earlier build. HSE06 relaxed those starts. To find two states that a downhill path joins, one charge's structure is then given the other charge and relaxed. Each method relaxed both states at those spins, and followed each along the line through the minima, with closed shells kept unpolarised. Lower electronic states were searched for at both minima's structures, and not at the other points. The points take a looser SCF tolerance than the default, which moved a test's energy by under 0.2 meV. Where the carrier leaves its orbital on the defect, the difference of the two curves is extended as a straight line. Levels have Kumagai and Oba's correction (Phys. Rev. B 89, 195205), and count from that method's own band edges. Cross-sections follow Alkauskas, Yan and Van de Walle (Phys. Rev. B 90, 075202), on each method's anharmonic curves. All take HSE06's electron–phonon coupling with the bands within 26 meV of the edge, uncorrected for the cell's charge, and a point charge's Sommerfeld factor at HSE06's harmonic mean mass. That analysis is by our own code. There is no spin–orbit coupling, dispersion term, vibrational entropy or narrowing of the gap by vibrations.", "lab_check": {"result": "This kind missed most of the marks that were set before it was compared with measurements. Only its levels passed. The figures are HSE06's, mostly for Si, Ge and GaN, and no gate oxide or silicon nitride was checked.", "levels": "Passed in HSE06 and DD-r²SCAN, and missed in the other two. 55 of 57 were found, and missed by 0.13 eV on average (10% of the gap), and by up to 0.67. DD-r²SCAN's missed by 0.13, HISS's by 0.18 and r²SCAN's by 0.28. Differences within a host missed by 0.14 eV, which is 90% of their mean size, though those over 0.2 eV had the right sign in 93% of pairs. The only three in oxides (Ga₂O₃ and ZnO) were all about 0.4 eV too shallow (34 to 71% of their depth). HSE06's gaps of GaN and AlN are 8% too narrow, and the other hybrids' 5 to 16% too wide. Oxides' gaps may be further off.", "relaxation_energies": "Missed. 20 were too large by 0.17 eV on average (53% of the measured mean), as an offset and not a factor, and the other hybrids' were larger still. In GaN about 0.07 eV of that comes from how the measured ones are defined. Changes within a host were good to 28%, and those over 0.1 eV had the right sign in 96% of pairs. Ten phonon energies were 37% too low, largely as they leave out the ions beyond the cell.", "light": "Missed. All 16 energies were too low, by 0.45 eV on average (17%; DD-r²SCAN's missed by 12% and HISS's by 11%) and by up to 1.3 in ZnO, though changes over 0.2 eV within a host all had the right sign. Ten widths in GaN were within 11% on average, but their order was unreliable.", "cross_sections": "Missed badly. 30 of 44 got a value. The 16 that release under three times their relaxation energy were off by a median factor of 10, and by up to 10⁵. The other 14 were off by a median factor of about 6,000, and by up to 10¹⁰ or more, nearly all too low, as were all 7 at attractive centres.", "barriers": "Missed. The cross-sections' own had a value for only 11, which missed by 0.02 eV on average, or as much as their size. Of the 16 classical barriers on the curves, 8 were under 0.1 eV, and the rest were 0.12 to 2.3 eV. So a high barrier or a small cross-section here doesn't show that the real capture is slow."}, "known_error": "A random sample, of 69 levels of 25 defects, was repeated in HSE06 in a cell about twice as large, at one k-point. In gaps over 2 eV the levels moved by 0.3% of the gap on average, the relaxation energies by 1.5% of their mean and the barriers by 5% of theirs. In narrower gaps those were 1.3%, 7% and 27%, the last mostly in a few cases. Cross-sections typically moved under twofold, but at worst by over 10⁵ (in Ge). By the later, fuller set of those repeats, about one in nine distances between the minima, and one in seven Huang–Rhys factors, moved by 10% or more. Searching 26 crossings in all coordinates changed their barriers by about 20% of their mean, and lowered 5 by over 0.1 eV. In a small cell, VASP's HSE06 repeated 172 sums of the two relaxation energies to 0.3% of their mean in the wider gaps, and to 0.5% in the narrower. In one more it ended in another electronic state, and was 55% higher. A barrier that rests on an extended curve is rough. Searching 61 defects again, with three times the random moves, found a lower state at 7 of their 183 stable charges (4%).", "definitions": "Q is the mass-weighted distance along the straight line from the higher charge's minimum (x = 0) to the lower's (x = 1). A charge's relaxation energy is its energy at the other's structure above its own minimum. Its phonon energy is from the cell's curvature along Q about that minimum, and its Huang–Rhys factor counts the phonons in its relaxation. A barrier on the curves is the least classical energy at which the two states meet, with the carrier at its band's edge. Tunnelling or a crossing off the line can make a real activation energy far lower, and a repulsive centre's field adds to it. Marcus's is (released − λ)²/4λ, for the mean relaxation energy λ, where the two are within twofold. A capture is inverted if it releases more than the final charge's relaxation energy. Light's energies are vertical ones, between the level and that band's edge. They're given where they lie in the gap and both charges keep the carrier on the defect, and don't show that it glows. A width is at half height, for a Gaussian. It takes one vibration along the line for all those in the cell, and so is narrower than they would give wherever soft and stiff ones both take part. A cross-section is for direct capture by many phonons alone, into one final structure, and is the coefficient over √(3kT/m), with the density-of-states mass. It leaves out capture through excited or hydrogen-like states, other vibrations, Auger capture and light, so a real one can be far larger. The carrier is taken to be in its band, though many oxides trap holes by themselves. A host's atom between the sites, with an empty site beside it, has sometimes just swung aside by about 1 Å, with its bonds whole. A small v is a vacancy.", "notes_with_values_in_HSE06_unless_they_name_another_method": ["Some of these results are doubtful; see the notes after them."], "band_gap_eV": {"HSE06": 1.14, "DD-r²SCAN": 1.15, "HISS": 1.42, "r²SCAN": 0.77}, "level_above_valence_band_eV": {"HSE06": 0.36, "DD-r²SCAN": 0.36, "HISS": 0.51, "r²SCAN": 0.22}, "distance_between_the_minima_u½Å": {"HSE06": 1.54, "DD-r²SCAN": 1.46, "HISS": 1.74, "r²SCAN": 0.97}, "longest_move_of_an_atom_Å": {"HSE06": 0.12, "DD-r²SCAN": 0.11, "HISS": 0.15, "r²SCAN": 0.06}, "states": [{"charge": 0, "net_spin_μB": 1, "structure_in_HSE06": "One Zn lies on a 4-fold site of Si, with 4 Si at 2.27 to 2.64 Å and 1 Cu at 2.32 Å. One Cu lies between the sites, with 1 Zn at 2.32 Å and 9 Si at 2.50 to 2.95 Å. Those two atoms are 2.32 Å apart.", "relaxation_energy_eV": {"HSE06": 0.1, "DD-r²SCAN": 0.08, "HISS": 0.14, "r²SCAN": 0.03}, "phonon_energy_meV": {"HSE06": 19, "DD-r²SCAN": 19, "HISS": 19, "r²SCAN": 17}, "Huang_Rhys_factor": {"HSE06": 5.2, "DD-r²SCAN": 4.5, "HISS": 7.5, "r²SCAN": 1.9}}, {"charge": -1, "net_spin_μB": 0, "structure_in_HSE06": "One Zn lies on a 4-fold site of Si, with 4 Si at 2.28 to 2.45 Å and 1 Cu at 2.31 Å. One Cu lies between the sites, with 1 Zn at 2.31 Å and 9 Si at 2.53 to 2.89 Å. Those two atoms are 2.31 Å apart.", "relaxation_energy_eV": {"HSE06": 0.13, "DD-r²SCAN": 0.11, "HISS": 0.17, "r²SCAN": 0.05}, "phonon_energy_meV": {"HSE06": 22, "DD-r²SCAN": 22, "HISS": 23, "r²SCAN": 21}, "Huang_Rhys_factor": {"HSE06": 5.6, "DD-r²SCAN": 5.0, "HISS": 7.1, "r²SCAN": 2.3}}], "electron_capture": {"reaction": "Zn_Si–Cu_i(0) + e⁻ → Zn_Si–Cu_i(-1)", "centre": "neutral", "energy_released_eV": {"HSE06": 0.78, "DD-r²SCAN": 0.79, "HISS": 0.92, "r²SCAN": 0.56}, "barrier_rests_on_an_extended_curve_in": "r²SCAN", "barrier_on_the_curves_eV": {"HSE06": 1.08, "DD-r²SCAN": 1.41, "HISS": 1.24, "r²SCAN": 0.74}, "Marcus's_barrier_eV": {"HSE06": 0.98, "DD-r²SCAN": 1.24, "HISS": 0.95, "r²SCAN": 1.59}, "emitted_light_eV": {"HSE06": 0.65, "DD-r²SCAN": 0.68, "HISS": 0.75, "r²SCAN": 0.51}, "its_width_at_0_K_eV": {"HSE06": 0.12, "DD-r²SCAN": 0.11, "HISS": 0.14, "r²SCAN": 0.08}, "absorbed_light_that_frees_the_carrier_eV": {"HSE06": 0.88, "DD-r²SCAN": 0.87, "HISS": 1.06, "r²SCAN": 0.59}, "doubts_on_the_cross_section": "In HSE06 the capture releases over three times its relaxation energy, where one vibration gives far too little, and other routes usually take over.", "direct_multiphonon_cross_section_at_300_K_cm²": {"HSE06": "under 1e-24", "DD-r²SCAN": "under 1e-24", "HISS": "under 1e-24", "r²SCAN": 9.4e-24}, "in_HSE06": {"coupling_eV_per_u½Å": 0.0074, "coupling_taken_at": "Zn_Si–Cu_i(0)", "Sommerfeld_factor_at_300_K": 1.0}}, "hole_capture": {"reaction": "Zn_Si–Cu_i(-1) + h⁺ → Zn_Si–Cu_i(0)", "centre": "attractive", "energy_released_eV": {"HSE06": 0.36, "DD-r²SCAN": 0.36, "HISS": 0.51, "r²SCAN": 0.22}, "barrier_rests_on_an_extended_curve_in": "HSE06, DD-r²SCAN and HISS", "barrier_on_the_curves_eV": {"HSE06": "0.2 to 0.6, by where the extension begins", "DD-r²SCAN": "0.2 to 0.9, by where the extension begins", "HISS": 0.4, "r²SCAN": "not found, as the level stops moving"}, "Marcus's_barrier_eV": {"HSE06": 0.14, "DD-r²SCAN": 0.18, "HISS": 0.2, "r²SCAN": 0.18}, "emitted_light_eV": {"HSE06": 0.26, "DD-r²SCAN": 0.28, "HISS": 0.36, "r²SCAN": 0.18}, "its_width_at_0_K_eV": {"HISS": 0.12, "r²SCAN": 0.05}, "absorbed_light_that_frees_the_carrier_eV": {"HSE06": 0.49, "DD-r²SCAN": 0.47, "HISS": 0.67, "r²SCAN": 0.27}, "doubts_on_the_cross_section": "An attractive centre often captures much faster through its hydrogen-like states.", "direct_multiphonon_cross_section_at_300_K_cm²": {"HISS": 5.3e-17}, "in_HSE06": {"coupling_eV_per_u½Å": 0.027, "coupling_taken_at": "Zn_Si–Cu_i(0)", "Sommerfeld_factor_at_300_K": 6.9}}, "agreement_between_methods": {"the_level_lies": {"in the gap's lower half": "HSE06, DD-r²SCAN, HISS and r²SCAN"}, "the_electron's_capture_is": {"inverted": "HSE06, DD-r²SCAN, HISS and r²SCAN"}, "the_hole's_capture_is": {"inverted": "HSE06, DD-r²SCAN, HISS and r²SCAN"}, "range_of_λ_among_the_hybrids_as_percent_of_its_mean": 47}, "atoms_in_HSE06": {"orbital_that_takes_the_carrier": "By Löwdin's projections at x = 0.5 and one k-point, which can make like atoms differ, it has 30% on Si5 (mostly p) and 9% on Si2 (mostly p), and 15% on the half of the atoms that is furthest from the defect.", "bonds_and_near_distances_that_change_most_Å_from_0_to_-1": ["Si5–Zn1 2.638 → 2.451", "Si10–Cu1 2.954 → 2.892", "Si6–Cu1 2.580 → 2.534", "Si5–Cu1 2.527 → 2.573", "Si7–Cu1 2.580 → 2.535", "Si4–Cu1 2.500 → 2.535"], "columns": "atom | place at x = 0, in Å from the defect's middle | move to x = 1, in Å | moments at x = 0 and 1, in μB", "nearest_atoms": ["Cu1 | -0.60 -0.70 -0.70 | -0.06 0.01 0.01 | 0.07 0.00", "Zn1 | 0.60 0.70 0.70 | 0.07 -0.07 -0.07 | 0.10 0.00", "Si1 | 2.02 1.96 1.96 | -0.03 -0.01 -0.01 | 0.01 0.00", "Si2 | -0.82 -0.93 1.86 | -0.01 0.06 0.00 | 0.05 0.00", "Si3 | -0.82 1.86 -0.93 | -0.01 0.00 0.06 | 0.05 0.00", "Si4 | 0.54 -2.28 -2.28 | 0.06 0.02 0.02 | 0.03 0.00", "Si5 | 1.91 -0.92 -0.92 | -0.01 0.05 0.05 | 0.23 0.00", "Si6 | -2.23 -2.27 0.54 | 0.01 0.02 0.02 | 0.00 0.00", "Si7 | -2.23 0.54 -2.27 | 0.01 0.02 0.02 | 0.00 0.00", "Si8 | -0.84 -3.61 -0.86 | 0.02 0.03 0.00 | 0.00 0.00", "Si9 | -0.84 -0.86 -3.61 | 0.02 0.00 0.03 | 0.00 0.00", "Si10 | -3.55 -0.86 -0.86 | 0.00 0.00 0.00 | 0.00 0.00"]}, "curves_in_HSE06": {"columns": "x | Q in u½Å | the cell's energy in eV above its own minimum, of Zn_Si–Cu_i(0) | of Zn_Si–Cu_i(-1). Brackets mark a point that the curve leaves out, as one charge's electrons are changing their state there or before it, and a dash one that wasn't obtained.", "points": ["-5.27 | -8.11 | 2.592 | (3.520)", "-3.85 | -5.92 | 1.399 | 2.230", "-2.49 | -3.83 | 0.592 | 1.239", "-1.16 | -1.79 | 0.132 | 0.524", "0.00 | 0.00 | 0.000 | 0.126", "0.25 | 0.38 | 0.006 | 0.073", "0.50 | 0.77 | 0.026 | 0.034", "0.75 | 1.15 | 0.059 | 0.009", "1.00 | 1.54 | (0.099) | 0.000", "2.01 | 3.09 | (0.270) | 0.173", "2.83 | 4.35 | – | 0.658", "3.53 | 5.43 | – | 1.459", "4.18 | 6.43 | – | 2.668"]}, "host_crystal": {"primitive_cell_Å": ["0.0000 2.7221 -2.7221", "-2.7221 -2.7221 0.0000", "0.0000 2.7221 2.7221"], "supercell_matrix": [[-3, -6, -3], [-3, 0, 3], [-3, 0, -3]], "nearest_image_Å": 16.3, "means_over_directions_in_HSE06": {"optical_permittivity": 11.22, "static_permittivity": 11.2}, "masses_of_one_band_and_valley_in_HSE06": {"electron": {"density_of_states": 0.32, "harmonic_mean": 0.26}, "hole": {"density_of_states": 0.57, "harmonic_mean": 0.22}}}, "notes_on_the_results": {"notes_with_values_in_HSE06_unless_they_name_another_method": ["In HSE06 and DD-r²SCAN the range of the hole's barrier includes an extension from a point at which two orbitals seem to mix, which tends to be too high.", "In HSE06 and DD-r²SCAN the curves leave out one or more points at or between the minima, from where the energy or slope breaks from their trend, so barriers beyond that are less sure.", "In r²SCAN the level stops moving along the line before it reaches the valence band. An excited state, which an extended curve may follow, or other motions could still take it there, so this doesn't show that holes are captured slowly."]}, "run_times": ["HSE06 relaxation and search for lower electronic states in our DFT code, 3 runs (217 atoms): 34 to 105 s each on one H100.", "HSE06 in our DFT code: both charges' relaxations, the points of both curves, and the searches for lower electronic states (217 atoms): 345 s on one H100.", "HSE06 relaxation of the perfect supercell, and band edges in the primitive cell, in our DFT code (216 atoms): 15 s on one H200.", "HSE06 electron–phonon couplings with the band edges in our DFT code (217 atoms): 327 s on one H100.", "DD-r²SCAN in our DFT code: both charges' relaxations, the points of both curves, and the searches for lower electronic states (217 atoms): 650 s on one H100.", "DD-r²SCAN relaxation of the perfect supercell, and band edges in the primitive cell, in our DFT code (216 atoms): 22 s on one H200.", "HISS in our DFT code: both charges' relaxations, the points of both curves, and the searches for lower electronic states (217 atoms): 406 s on one H100.", "HISS relaxation of the perfect supercell, and band edges in the primitive cell, in our DFT code (216 atoms): 27 s on one H200.", "r²SCAN in our DFT code: both charges' relaxations, the points of both curves, and the searches for lower electronic states (217 atoms): 3,929 s on 32 vCPUs (AMD EPYC 9755).", "r²SCAN relaxation of the perfect supercell, and band edges in the primitive cell, in our DFT code (216 atoms): 46 s on 32 vCPUs (AMD EPYC)."]}